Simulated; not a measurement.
{"formula": "CsCuZnTe2", "space_group": "Cmme", "property": "band gap", "method": {"name": "HSE06, without phonons or spin–orbit coupling, but for the values that name the coupling", "program": "dft", "known_error": "In our tests on 80 compounds of Cu or Ag, HSE06 missed the measured gap by 0.35 eV on average, and was usually too narrow."}, "notes": ["The change that spin–orbit coupling makes to the gap is from HSE06 made self-consistent with it.", "Coordinates of k are in the reciprocal axes of the conventional cell."], "values": {"band_gap_eV": 2.43, "gap_type": "indirect", "valence_top_at": "zone-boundary point k = (0, 0, 0.5)", "conduction_bottom_at": "zone-boundary point k = (0, 1, 0)", "least_direct_gap_eV": 2.7, "least_direct_gap_at": "Γ", "band_gap_with_spin_orbit_eV": 2.25, "least_direct_gap_with_spin_orbit_eV": 2.46}, "structure": {"cell": {"a": 6.516, "b": 14.808, "c": 6.698}, "sites": [["Cs", "4g", 0, 0.25, 0.2341], ["Cu", "4c", 0, 0, 0], ["Zn", "4b", 0.25, 0, 0.5], ["Te", "8m", 0, 0.1042, 0.7198]], "relaxed_in": "r²SCAN+rVV10", "starting_structure": "a calculated one from the Alexandria database"}, "ground_state": {"method": "r²SCAN+rVV10", "program": "dft", "energy_above_hull_meV_per_atom": 78, "band_gap_eV": 1.74, "band_gap_with_spin_orbit_eV": 1.62, "magnetic_order": "none"}, "run_times": {"this_property": ["HSE06 single point with band energies, 2 runs (10 atoms): 23 s (3×3×3 k-mesh, bands at 2 k-points) and 43 s (36 k-points, bands at 6 k-points) on 16 vCPUs (Intel Xeon).", "HSE06+SOC single point with band energies (10 atoms, 3×3×3 k-mesh, bands at 2 k-points): 76 s on 32 vCPUs (Intel Xeon).", "Together these used 58 vCPU-minutes."]}}